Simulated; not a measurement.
{"formula": "K2U2O7", "space_group": "P2_1/c", "property": "dielectric response", "method": {"name": "r²SCAN perturbation theory, at 0 K", "program": "dft", "known_error": "In our tests against measurements, in r²SCAN, electronic permittivities under 5, in transition metals' compounds, were typically 10% off (4 crystals), but no tested crystal had Pa or a heavier actinide."}, "notes": ["The indices and the reflectance, at normal incidence, hold well below the gap and above the vibrations, and the polarisability is by Clausius and Mossotti's relation. A single permittivity is a mean over directions, and the single index and the reflectance follow from the mean electronic permittivity. The principal indices are listed lowest first, and the birefringence is their spread.", "Tensors have x along a and y in the plane of a and b, and a Born tensor is that of the atom at its site's listed position, with a row for each direction of the field. An element's sites are numbered in the structure's order.", "The listed frequencies are harmonic, at Γ and transverse, with each degenerate set given once. Stability away from Γ wasn't calculated.", "The values leave out spin–orbit coupling.", "The remaining notes are on the crystal's structure and ground state.", "Where empty 5f levels set the gap, that in r²SCAN can be far narrower than a hybrid functional's, and we haven't tested it against measurement.", "With spin–orbit coupling a gap in r²SCAN is usually too narrow, so it needn't be nearer the real one than the gap without."], "caution": "Some of these results are doubtful; see the notes after them.", "structure": {"cell": {"a": 7.02, "b": 8.006, "c": 6.972, "beta": 109.76}, "sites": [["K", "4e", 0.4941, 0.1191, 0.2287], ["U", "4e", 0.0064, 0.6228, 0.7776], ["O", "2a", 0, 0, 0], ["O", "4e", 0.0173, 0.6383, 0.1098], ["O", "4e", 0.2748, 0.1376, 0.8155], ["O", "4e", 0.2876, 0.6202, 0.8713]], "relaxed_in": "r²SCAN", "starting_structure": "a measured one from the Crystallography Open Database"}, "values": {"static_permittivity": null, "electronic_permittivity": 3.78, "ionic_permittivity": null, "refractive_index": 1.95, "principal_refractive_indices": [1.76, 1.994, 2.067], "birefringence": 0.307, "reflectance_below_the_gap": 0.103, "electronic_polarisability_Å3_per_formula_unit": 21.2, "static_permittivity_tensor": null, "electronic_permittivity_tensor": [[3.23, 0, -0.38], [0, 3.98, 0], [-0.38, 0, 4.14]], "born_charges_e": [{"site": "K", "mean": 1.29, "tensor": [[1.57, -0.05, 0.18], [-0.02, 1.11, -0.01], [0.17, 0.01, 1.18]]}, {"site": "U", "mean": 5.77, "tensor": [[5.03, 0.15, -0.62], [0.25, 5.83, -0.36], [-0.61, -0.61, 6.46]]}, {"site": "O1", "mean": -2.52, "tensor": [[-0.97, -0.59, 1.31], [-0.57, -2.27, 1.66], [1.26, 1.6, -4.31]]}, {"site": "O2", "mean": -2.66, "tensor": [[-0.84, -0.02, 0.97], [0.1, -4.0, -0.47], [0.99, -0.04, -3.16]]}, {"site": "O3", "mean": -1.58, "tensor": [[-2.69, -0.1, -0.62], [-0.33, -0.95, -0.14], [-0.43, -0.06, -1.09]]}, {"site": "O4", "mean": -1.56, "tensor": [[-2.59, -0.01, -0.57], [-0.22, -0.87, -0.06], [-0.75, 0.04, -1.23]]}], "infrared_active_frequencies_cm-1": [22, 73, 84, 86, 109, 111, 122, 126, 132, 141, 163, 167, 179, 187, 231, 264, 273, 274, 282, 307, 312, 313, 350, 360, 370, 377, 410, 542, 563, 756, 756, 757, 761], "permittivity_that_each_adds": null, "other_optical_frequencies_cm-1": [75, 80, 83, 92, 107, 125, 132, 144, 154, 162, 173, 177, 190, 206, 226, 243, 268, 279, 284, 295, 315, 320, 333, 365, 468, 552, 746, 755, 768, 776], "highest_polar_longitudinal_frequency_cm-1": 876}, "ground_state": {"method": "r²SCAN", "program": "dft", "energy_above_hull_meV_per_atom": 0, "magnetic_order": "none"}, "notes_on_the_results": {"notes": ["The static permittivity is too unsure to count as a result. A polar vibration, at 22 cm⁻¹, is too near zero to tell whether the crystal would distort, since for such a vibration a real frequency under 26 cm⁻¹ can't be told from an imaginary one. As calculated, the static permittivity would be 57.6 along b, and from 7.35 to 13.8 in the plane of a and c, with a mean of 26.2. The polar vibrations' mean frequency, weighted by what each adds and taken over inverse squares, is only roughly 27 cm⁻¹.", "The lowest optical vibration's kinetic energy is 57% O and 38% U, and the highest one's 100% O.", "The structure's symmetry forbids piezoelectricity.", "The remaining notes are on the crystal's structure and ground state.", "Its volume ends 5% larger than in the measured structure from which it began, which is beyond the usual error.", "The crystal's relaxation began in space group P2_1 with 22 atoms in the primitive cell, and ended within 0.03 Å of the higher symmetry of space group P2_1/c."]}, "run_times": {"this_property": ["r²SCAN DFPT Γ-point phonons, permittivity and Born charges with their ground state (22 atoms, 40 k-points, 48-point k-mesh for the field's response in a reduced basis): 55 min on 16 vCPUs (Intel Xeon)."]}}